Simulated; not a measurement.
{"material": "HfO2 with In on 6.25% of the cation sites and Ta on 6.25% of the cation sites, stress-free", "wanted": "its permittivity, stiffness and piezoelectric constants", "series": ["Fluorite oxides with 2 In on cation sites and 2 Ta on cation sites, in a cell of 32 formula units, stress-free: the host changes", "HfO2 with 2 X on cation sites and 2 Ta on cation sites, in a cell of 32 formula units, stress-free: the element X changes", "HfO2 with n In on cation sites and n Ta on cation sites, in a cell of 32 formula units, stress-free: the number n changes"], "method": "Plane-wave PAW DFT in our DFT code, at 0 K, in a neutral periodic cell of 32 formula units, Hf28In2Ta2O64, with a smooth cutoff centred at 570 eV (510 in HSE06). Structures were searched with the learned potential PET-MAD, and relaxed on the forces of r²SCAN+rVV10. The cations are in one fixed quasi-random arrangement. The search for the tetragonal phase leans against forms in which Hf and Zr lose their eighth bond, so such a form can lie lower. The cell's edges are relaxed and its angles held, but for the monoclinic one. Values in r²SCAN, PBEsol, LDA and HSE06 are each relaxed again in that functional, on its own lattice. Gaps are between the last filled and the first empty level on four k-points that include Γ, after a search for lower electronic states. Optical permittivities and Born charges are by perturbation theory, on k-points that our DFT code refines. The ions' harmonic response, the stiffness and the Berry phases are by finite differences on the k-point (¼, ¼, ¼), and in HSE06 on those four points.", "definitions": "Permittivities are relative and at fixed strain, stiffnesses are at fixed field, and piezoelectric constants are the proper ones. All are those of one domain, with no part from moving walls, hopping defects or a change of phase. Axes 1, 2 and 3 are x, y and z, which lie along or near each cell's a, b and c. In the polar phase a is the long axis, and c points along the polarisation as counted from the fluorite structure. The tetragonal phase has a cell like the fluorite's, and its fourfold axis is that of its largest shift, which is usually a. d33f is along c, with the plane across it clamped. A mean is a third of the trace. The effective polar frequency is that at which one vibration with all the Born charges' strength would give the ions' part of the permittivity. The shifts are means along axis 3, for a field or a strain along it, and linearity is tested only there. Coordinations are Hoppe's effective ones.", "known_errors": ["Mean errors of r²SCAN+rVV10 against measurements at room temperature, with marks that were set beforehand: monoclinic and polar fluorites' static permittivity, 17% on 4 values (mark 25%); bulk yttria-stabilised zirconia's static permittivity, 21% on 4 values (mark 20%) and 44% on 1 change with doping, which misses; doped tetragonal and cubic films' static permittivity, 41% on 6 values (mark 25%), which misses; yttria-stabilised zirconia's optical permittivity, 9% on 1 value (mark 10%).", "For HfO2 and its alloys alone, the sizes were off by these amounts: static permittivity −31 to +145% (8 values).", "For ZrO2 and its alloys alone, the sizes were off by these amounts: static permittivity −11 to +27% (6 values); optical permittivity +9% (1 value).", "Laboratories differ by up to about half on these permittivities. Stiffnesses, piezoelectric constants, strained films and uncompensated vacancies weren't checked against measurements.", "Against denser k-meshes, in one or two doped cells, the semilocal permittivities, stiffnesses and e33 moved by 0.2% at most, and the shears' e by under 2%, but the one k-point splits tetragonal HfO2's two equal principal values by up to 6%.", "In 16 polar cells VASP, along our DFT code's patterns of shifts, differed on average by 2.9% in the ions' part of ε33, 3.7% in e33 and 0.6% in C33.", "In 3 doped hafnias, the standard deviation between two or three quasi-random arrangements was 0 to 2% in the monoclinic phase's mean static permittivity, 1 to 5% in the polar one's, 18 to 39% in the tetragonal one's and 7 to 43% in e33.", "In 5 doped zirconias, the standard deviation between two or three quasi-random arrangements was 0 to 1% in the monoclinic phase's mean static permittivity, 1 to 10% in the polar one's, 2 to 7% in the tetragonal one's and 3 to 32% in e33."], "doubts": ["Some of these results are doubtful; see the notes after them."], "phases": {"polar orthorhombic (Pca2₁)": {"mean_static_permittivity": {"r²SCAN+rVV10": 21.3, "r²SCAN": 22.1, "PBEsol": 22.7, "LDA": 21.5, "HSE06": 21.3}, "static_permittivity_11_22_33": {"r²SCAN+rVV10": [19.0, 23.2, 21.7], "r²SCAN": [19.5, 24.2, 22.6], "PBEsol": [20.3, 25.2, 22.7], "LDA": [19.3, 23.8, 21.3], "HSE06": [18.7, 23.3, 22.0]}, "mean_optical_permittivity": {"r²SCAN+rVV10": 4.78, "r²SCAN": 4.75, "PBEsol": 5.2, "LDA": 5.22, "HSE06": 4.46}, "e33_C_per_m2": {"r²SCAN+rVV10": -1.42, "r²SCAN": -1.33, "PBEsol": -1.37, "LDA": -1.48, "HSE06": -1.37}, "e31_C_per_m2": {"r²SCAN+rVV10": -1.8, "r²SCAN": -2.14, "PBEsol": -1.8, "LDA": -1.48, "HSE06": -2.23}, "e32_C_per_m2": {"r²SCAN+rVV10": -1.44, "r²SCAN": -1.47, "PBEsol": -1.39, "LDA": -1.34, "HSE06": -1.44}, "e15_C_per_m2": {"r²SCAN+rVV10": -0.25, "r²SCAN": -0.33, "PBEsol": -0.25, "LDA": -0.18, "HSE06": -0.35}, "e24_C_per_m2": {"r²SCAN+rVV10": 0.63, "r²SCAN": 0.62, "PBEsol": 0.67, "LDA": 0.7, "HSE06": 0.53}, "d33_pm_per_V": {"r²SCAN+rVV10": -2.1, "r²SCAN": -1.6, "PBEsol": -2.0, "LDA": -2.5, "HSE06": -1.7}, "d31_pm_per_V": {"r²SCAN+rVV10": -3.4, "r²SCAN": -5.0, "PBEsol": -3.7, "LDA": -2.2, "HSE06": -5.5}, "d32_pm_per_V": {"r²SCAN+rVV10": -1.6, "r²SCAN": -1.4, "PBEsol": -1.5, "LDA": -1.5, "HSE06": -1.1}, "d15_pm_per_V": {"r²SCAN+rVV10": -2.7, "r²SCAN": -3.7, "PBEsol": -2.9, "LDA": -1.8, "HSE06": -4.1}, "d24_pm_per_V": {"r²SCAN+rVV10": 6.6, "r²SCAN": 6.6, "PBEsol": 7.6, "LDA": 7.5, "HSE06": 5.5}, "d33f_pm_per_V": {"r²SCAN+rVV10": -3.57, "r²SCAN": -3.33, "PBEsol": -3.6, "LDA": -3.76, "HSE06": -3.39}, "C11_C22_C33_GPa": {"r²SCAN+rVV10": [390, 411, 399], "r²SCAN": [360, 408, 400], "PBEsol": [370, 390, 380], "LDA": [412, 411, 395], "HSE06": [349, 413, 405]}, "C23_C13_C12_GPa": {"r²SCAN+rVV10": [135, 113, 153], "r²SCAN": [132, 102, 140], "PBEsol": [131, 111, 147], "LDA": [140, 129, 168], "HSE06": [132, 96, 136]}, "C44_C55_C66_GPa": {"r²SCAN+rVV10": [97, 95, 136], "r²SCAN": [95, 88, 130], "PBEsol": [89, 87, 128], "LDA": [94, 97, 138], "HSE06": [97, 86, 129]}, "Hill_bulk_and_shear_moduli_GPa": {"r²SCAN+rVV10": [222, 117], "r²SCAN": [212, 113], "PBEsol": [213, 109], "LDA": [232, 116], "HSE06": [210, 114]}, "gap_eV": {"r²SCAN+rVV10": 4.24, "r²SCAN": 4.24, "PBEsol": 3.73, "LDA": 3.73, "HSE06": 5.43}, "lattice_constants_A": {"r²SCAN+rVV10": [5.232, 5.013, 5.045], "r²SCAN": [5.25, 5.025, 5.061], "PBEsol": [5.231, 5.014, 5.045], "LDA": [5.184, 4.974, 5.0], "HSE06": [5.249, 5.028, 5.062]}, "what_explains_them_in_r²SCAN+rVV10": {"volume_per_cation_site_A3": 33.08, "density_g_per_cm3": 10.373, "by_element": {"In": {"coordination": 6.6, "bond_A": 2.192, "bader_charge_e": 2.03, "mean_born_charge_e": 3.66, "shift_against_O_pm_per_MV_per_cm": 0.73, "shift_against_O_pm_per_percent_of_strain": -1.39}, "Hf": {"coordination": 6.8, "bond_A": 2.13, "bader_charge_e": 2.73, "mean_born_charge_e": 5.21, "shift_against_O_pm_per_MV_per_cm": 0.68, "shift_against_O_pm_per_percent_of_strain": -1.03}, "Ta": {"coordination": 6.6, "bond_A": 2.045, "bader_charge_e": 3.04, "mean_born_charge_e": 6.18, "shift_against_O_pm_per_MV_per_cm": 0.61, "shift_against_O_pm_per_percent_of_strain": -0.81}, "O": {"coordination": 3.4, "bond_A": 2.125, "bader_charge_e": -1.35, "mean_born_charge_e": -2.59}}, "largest_shear_stress_that_the_held_shape_leaves_GPa": 0.3, "anions'_mean_polar_shift_A": 0.285, "effective_polar_frequency_per_cm": 309, "ions'_part_of_the_permittivity_33": {"linear": 17.0, "between fields of ±1 MV/cm": 17.0}, "with_the_ions_clamped": {"e33_C_per_m2": 0.62, "C33_GPa": 452}, "ions'_part_of_e33_C_per_m2": {"linear": -2.04, "between strains of ±0.5%": -2.04}}}, "tetragonal (P4₂/nmc)": {"mean_static_permittivity": {"r²SCAN+rVV10": 54.5, "r²SCAN": 62.0, "PBEsol": 61.4, "LDA": 49.6, "HSE06": 50.5}, "static_permittivity's_principal_values": {"r²SCAN+rVV10": [17.9, 61.6, 83.8], "r²SCAN": [18.1, 64.2, 103.7], "PBEsol": [19.2, 66.0, 99.0], "LDA": [18.9, 59.2, 70.8], "HSE06": [17.3, 38.1, 96.2]}, "mean_optical_permittivity": {"r²SCAN+rVV10": 4.77, "r²SCAN": 4.74, "PBEsol": 5.2, "LDA": 5.23, "HSE06": 4.41}, "Hill_bulk_and_shear_moduli_GPa": {"r²SCAN+rVV10": [201, 43]}, "gap_eV": {"r²SCAN+rVV10": 4.3, "r²SCAN": 4.32, "PBEsol": 3.75, "LDA": 3.73, "HSE06": 5.53}, "lattice_constants_A": {"r²SCAN+rVV10": [5.199, 5.057, 5.056], "r²SCAN": [5.225, 5.07, 5.068], "PBEsol": [5.194, 5.057, 5.056], "LDA": [5.13, 5.015, 5.015], "HSE06": [5.247, 5.069, 5.089]}, "share_of_Hf_and_Zr_with_eight_bonds_of_those_that_vacancies_allow": {"r²SCAN+rVV10": 0.71, "r²SCAN": 0.61, "PBEsol": 0.68, "LDA": 0.79, "HSE06": 0.43}, "what_explains_them_in_r²SCAN+rVV10": {"volume_per_cation_site_A3": 33.24, "density_g_per_cm3": 10.325, "by_element": {"In": {"coordination": 5.8, "bond_A": 2.17, "bader_charge_e": 2.03, "mean_born_charge_e": 3.6, "shift_against_O_pm_per_MV_per_cm": 2.98}, "Hf": {"coordination": 6.5, "bond_A": 2.131, "bader_charge_e": 2.74, "mean_born_charge_e": 5.26, "shift_against_O_pm_per_MV_per_cm": 2.96}, "Ta": {"coordination": 5.1, "bond_A": 1.967, "bader_charge_e": 3.01, "mean_born_charge_e": 6.12, "shift_against_O_pm_per_MV_per_cm": 3.21}, "O": {"coordination": 3.2, "bond_A": 2.121, "bader_charge_e": -1.36, "mean_born_charge_e": -2.61}}, "largest_shear_stress_that_the_held_shape_leaves_GPa": 0.7, "anions'_mean_tetragonal_shift_along_a_b_c_A": [0.3, 0.04, 0.01], "effective_polar_frequency_per_cm": 178, "ions'_part_of_the_permittivity_33": {"linear": 70.9, "between fields of ±1 MV/cm": 70.6}}}, "monoclinic (P2₁/c)": {"mean_static_permittivity": {"r²SCAN+rVV10": 17.8, "r²SCAN": 18.2, "PBEsol": 18.8, "LDA": 18.0, "HSE06": 17.6}, "static_permittivity's_principal_values": {"r²SCAN+rVV10": [14.5, 18.7, 20.2], "r²SCAN": [14.9, 19.0, 20.7], "PBEsol": [15.4, 19.6, 21.5], "LDA": [14.6, 18.8, 20.6], "HSE06": [14.7, 18.2, 19.9]}, "mean_optical_permittivity": {"r²SCAN+rVV10": 4.63, "r²SCAN": 4.6, "PBEsol": 5.01, "LDA": 5.04, "HSE06": 4.31}, "Hill_bulk_and_shear_moduli_GPa": {"r²SCAN+rVV10": [186, 100]}, "gap_eV": {"r²SCAN+rVV10": 4.12, "r²SCAN": 4.1, "PBEsol": 3.58, "LDA": 3.58, "HSE06": 5.25}, "lattice_constants_A": {"r²SCAN+rVV10": [5.258, 5.088, 5.18], "r²SCAN": [5.295, 5.111, 5.177], "PBEsol": [5.272, 5.096, 5.173], "LDA": [5.213, 5.046, 5.14], "HSE06": [5.304, 5.124, 5.167]}, "what_explains_them_in_r²SCAN+rVV10": {"angles_deg": [90.0, 90.0, 99.1], "volume_per_cation_site_A3": 34.21, "density_g_per_cm3": 10.032, "by_element": {"In": {"coordination": 6.5, "bond_A": 2.185, "bader_charge_e": 2.04, "mean_born_charge_e": 3.66, "shift_against_O_pm_per_MV_per_cm": 0.53}, "Hf": {"coordination": 6.7, "bond_A": 2.125, "bader_charge_e": 2.72, "mean_born_charge_e": 5.15, "shift_against_O_pm_per_MV_per_cm": 0.51}, "Ta": {"coordination": 6.6, "bond_A": 2.044, "bader_charge_e": 3.04, "mean_born_charge_e": 6.21, "shift_against_O_pm_per_MV_per_cm": 0.57}, "O": {"coordination": 3.4, "bond_A": 2.123, "bader_charge_e": -1.35, "mean_born_charge_e": -2.56}}, "largest_shear_stress_that_the_held_shape_leaves_GPa": 0.3, "effective_polar_frequency_per_cm": 341, "ions'_part_of_the_permittivity_33": {"linear": 13.9, "between fields of ±1 MV/cm": 14.0}}}}, "changes": {"from": "HfO2, stress-free", "the polar phase's mean static permittivity": {"r²SCAN+rVV10": 0.4, "r²SCAN": 0.5, "PBEsol": 0.4, "LDA": 0.4, "HSE06": 0.5, "methods_agree_on_the_sign": "yes"}, "the polar phase's e33, in C/m²": {"r²SCAN+rVV10": -0.02, "r²SCAN": -0.06, "PBEsol": -0.03, "LDA": -0.01, "HSE06": -0.07, "methods_agree_on_the_sign": "too close to tell"}, "the polar phase's d33 with its plane clamped, in pm/V": {"r²SCAN+rVV10": -0.15, "r²SCAN": -0.23, "PBEsol": -0.18, "LDA": -0.12, "HSE06": -0.28, "methods_agree_on_the_sign": "yes"}, "the tetragonal phase's mean static permittivity": {"r²SCAN+rVV10": -25.1, "r²SCAN": -60.1, "PBEsol": -24.0, "LDA": -6.6, "HSE06": -30.8, "methods_agree_on_the_sign": "yes"}, "the monoclinic phase's mean static permittivity": {"r²SCAN+rVV10": 0.5, "r²SCAN": 0.6, "PBEsol": 0.6, "LDA": 0.5, "HSE06": 0.6, "methods_agree_on_the_sign": "yes"}}, "r²SCAN+rVV10_structure_of_the_polar_phase": {"cell_A": [[10.464, 0.0, 0.0], [0.0, 10.027, 0.0], [0.0, 0.0, 10.09]], "fractional_positions": {"In": "0.9841 0.9938 0.9964; 0.4819 0.4970 0.4966", "Hf": "0.9826 0.9910 0.5013; 0.0159 0.7593 0.7505; 0.0151 0.7605 0.2500; 0.9848 0.4904 0.0002; 0.9853 0.4915 0.5001; 0.0178 0.2575 0.7476; 0.0178 0.2574 0.2493; 0.7658 0.9904 0.7515; 0.7677 0.9905 0.2495; 0.7358 0.7600 0.0028; 0.7329 0.7589 0.5013; 0.7669 0.4922 0.2497; 0.7324 0.2568 0.0027; 0.7350 0.2583 0.4996; 0.4840 0.9903 0.9988; 0.4847 0.9915 0.5024; 0.5143 0.7568 0.7478; 0.5167 0.7602 0.2494; 0.4833 0.4919 0.0015; 0.5154 0.2600 0.7498; 0.2656 0.9899 0.7511; 0.2639 0.9903 0.2474; 0.2331 0.7575 0.9993; 0.2327 0.7594 0.4993; 0.2674 0.4902 0.7499; 0.2662 0.4918 0.2500; 0.2326 0.2563 0.9998; 0.2354 0.2589 0.5003", "Ta": "0.7672 0.4898 0.7513; 0.5158 0.2599 0.2530", "O": "0.8652 0.8486 0.8716; 0.8811 0.8542 0.6246; 0.8674 0.8554 0.3761; 0.8771 0.8499 0.1281; 0.9314 0.5829 0.8127; 0.8128 0.5861 0.5768; 0.9326 0.5900 0.3207; 0.8145 0.5862 0.0673; 0.8603 0.3579 0.8719; 0.8843 0.3569 0.6263; 0.8658 0.3565 0.3754; 0.8836 0.3551 0.1241; 0.9306 0.0914 0.8081; 0.8131 0.0886 0.5670; 0.9312 0.0917 0.3216; 0.8115 0.0911 0.0726; 0.6171 0.8875 0.8746; 0.6318 0.8982 0.6251; 0.6177 0.8975 0.3751; 0.6317 0.8969 0.1243; 0.6877 0.6496 0.8145; 0.5674 0.6676 0.5697; 0.6837 0.6600 0.3204; 0.5676 0.6607 0.0676; 0.6198 0.3993 0.8747; 0.6451 0.3920 0.6326; 0.6135 0.3892 0.3735; 0.6305 0.3920 0.1287; 0.6792 0.1568 0.8263; 0.5654 0.1632 0.5683; 0.6792 0.1648 0.3135; 0.5607 0.1636 0.0766; 0.3671 0.8541 0.8749; 0.3828 0.8561 0.6257; 0.3673 0.8599 0.3746; 0.3849 0.8540 0.1237; 0.4345 0.5894 0.8209; 0.3110 0.5935 0.5739; 0.4311 0.5918 0.3074; 0.3140 0.5846 0.0656; 0.3690 0.3544 0.8771; 0.3810 0.3520 0.6265; 0.3698 0.3477 0.3689; 0.3874 0.3497 0.1280; 0.4345 0.0886 0.8176; 0.3158 0.0876 0.5660; 0.4384 0.0970 0.3137; 0.3153 0.0858 0.0656; 0.1200 0.8928 0.8741; 0.1317 0.8948 0.6254; 0.1153 0.8968 0.3753; 0.1377 0.8878 0.1289; 0.1805 0.6577 0.8194; 0.0622 0.6630 0.5670; 0.1827 0.6603 0.3198; 0.0633 0.6596 0.0678; 0.1154 0.3929 0.8751; 0.1331 0.3962 0.6244; 0.1182 0.3950 0.3753; 0.1343 0.3964 0.1246; 0.1847 0.1609 0.8177; 0.0663 0.1621 0.5669; 0.1853 0.1598 0.3187; 0.0688 0.1646 0.0723"}}, "notes_on_the_results": {"doubts": ["In every method the tetragonal cell has distorted with the cell's own period, and only 43 to 79% of the Hf and Zr that could have eight bonds keep them. That can halve its permittivity."]}, "run_times": ["one phase's search with PET-MAD, and its r²SCAN+rVV10 relaxations in our DFT code, 6 runs (96 atoms): 194 to 1,588 s each on 8 vCPUs (AMD EPYC).", "r²SCAN+rVV10 relaxations and responses to fields and strains, for 3 phases, in our DFT code (96 atoms): 297 s on one H200.", "the phases relaxed again in r²SCAN, in our DFT code, with steps from PET-MAD (96 atoms): 232 s on 8 vCPUs (AMD EPYC).", "r²SCAN relaxations and responses to fields and strains, for 3 phases, in our DFT code (96 atoms): 142 s on one H200.", "the phases relaxed again in PBEsol, in our DFT code, with steps from PET-MAD (96 atoms): 179 s on 8 vCPUs (AMD EPYC).", "PBEsol relaxations and responses to fields and strains, for 3 phases, in our DFT code (96 atoms): 126 s on one H200.", "the phases relaxed again in LDA, in our DFT code, with steps from PET-MAD (96 atoms): 185 s on 8 vCPUs (AMD EPYC).", "LDA relaxations and responses to fields and strains, for 3 phases, in our DFT code (96 atoms): 112 s on one H200.", "HSE06 relaxations and responses to fields and strains, for 3 phases, in our DFT code (96 atoms): 500 s on one H200."]}